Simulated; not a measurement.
{"formula": "BaGeTeO6", "space_group": "P-31c", "property": "band gap", "method": {"name": "HSE06, without phonons or spin–orbit coupling, but for the values that name the coupling", "program": "dft", "known_error": "In our tests on crystals other than halides to which it gave 4 to 6 eV, HSE06 missed 14 measured band gaps by 0.4 eV on average, nearly always too narrow, and 28 edges of absorption by as much, either way."}, "notes": ["HSE06's band edges were sought on its k-mesh, at points where the ground state's bands lie at or near their edges, and where its own levels pointed to a narrower gap. So a place that symmetry doesn't fix is usually taken from those bands, and is only rough.", "The change that spin–orbit coupling makes to the gap is from HSE06 made self-consistent with it.", "Coordinates of k are in the reciprocal axes of the conventional cell."], "values": {"band_gap_eV": 5.04, "gap_type": "indirect", "valence_top_at": "near k = (0.15, 0.15, 0.23)", "conduction_bottom_at": "Γ", "least_direct_gap_eV": 5.17, "least_direct_gap_at": "Γ", "band_gap_with_spin_orbit_eV": 5.05, "least_direct_gap_with_spin_orbit_eV": 5.15}, "structure": {"cell": {"a": 5.11, "c": 11.698}, "sites": [["Ba", "2b", 0, 0, 0], ["Ge", "2c", "1/3", "2/3", 0.25], ["Te", "2d", "2/3", "1/3", 0.25], ["O", "12i", 0.0039, 0.3886, 0.1572]], "relaxed_in": "r²SCAN", "starting_structure": "a calculated one from the Alexandria database"}, "ground_state": {"method": "r²SCAN", "program": "dft", "energy_above_hull_meV_per_atom": 0, "band_gap_eV": 3.95, "band_gap_with_spin_orbit_eV": 3.95, "magnetic_order": "none"}, "run_times": {"this_property": ["HSE06 single point with band energies (18 atoms, 32 k-points, bands at 1 k-point): 18 s on 16 vCPUs (AMD EPYC).", "HSE06+SOC single point with band energies (18 atoms, 32 k-points, bands at 1 k-point): 74 s on 32 vCPUs (AMD EPYC).", "Together these used 44 vCPU-minutes."]}}